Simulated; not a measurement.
{"formula": "CsBiF4", "space_group": "Cmcm", "property": "Bader charges", "method": {"name": "r²SCAN, with Bader's analysis of the density", "program": "our DFT code", "known_error": "In our tests on over 100 crystals, our DFT code's and VASP's mean charges of an element differed by 0.01 e in the median, and by about 0.3 e at most, in perchlorates, where our DFT code's match a calculation with all the electrons."}, "notes": ["A Bader charge is not an oxidation state: in a salt it's usually smaller, and in an alloy it also counts how the atoms share the space.", "Our own script averages the atoms' charges, and gives any maximum of the density on a bond between two like atoms of a non-metal or metalloid to those atoms.", "The values leave out spin–orbit coupling.", "The remaining notes are on the crystal's structure and ground state.", "Without spin–orbit coupling, the gap in r²SCAN of a compound of Pb, Bi or Po can be far wider than the real one, as it is in PbTe and Bi₂Te₃.", "With spin–orbit coupling a gap in r²SCAN is usually too narrow, so it needn't be nearer the real one than the gap without."], "values": {"mean_charges_e": {"Cs": 0.94, "Bi": 2.25, "F": -0.8}, "mean_basin_volumes_Å3": {"Cs": 38.0, "Bi": 18.3, "F": 18.6}}, "structure": {"cell": {"a": 4.571, "b": 17.946, "c": 6.974}, "sites": [["Cs", "4c", 0, 0.3232, 0.25], ["Bi", "4c", 0, 0.0874, 0.25], ["F", "4a", 0, 0, 0], ["F", "4c", 0, 0.599, 0.25], ["F", "8f", 0, 0.1749, 0.0361]], "relaxed_in": "r²SCAN", "starting_structure": "a calculated one from the Alexandria database"}, "ground_state": {"method": "r²SCAN", "program": "our DFT code", "energy_above_hull_meV_per_atom": 43, "magnetic_order": "none"}, "notes_on_the_results": {"notes": ["The basins leave out 8% of the cell, where the density is under 0.001 electrons per bohr³.", "The remaining notes are on the crystal's structure and ground state.", "The crystal lies 43 meV per atom above another structure of this formula, one built by analogy with a form of TlSbF₄, in space group P2_1/c."]}, "run_times": {"this_property": ["Our DFT code, r²SCAN single point with Bader charges (12 atoms, 160 k-points): 26 s on 4 vCPUs (Intel Xeon)."]}}